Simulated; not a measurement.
{"material": "amorphous SiO₂/largely crystalline HfO₂ with an oxide layer of 75% Mo and 25% Pb", "family": "dipole layers between amorphous silica and largely crystalline hafnia", "design": {"dopant": "Mo", "codopant": "Pb", "share": 25}, "added_cations_1e14_per_cm2": {"Mo": 5.44, "Pb": 1.81}, "method": "Learned potentials made this structure. NEP89 quenched the two films, and PET-MAD relaxed them, and then, with every mass set to 25 u, melted the middle of the stack at 5000 K, held it at 3200 K for 4.5 ps, cooled it to 1400 K in 9 ps and then to 100 K, and relaxed it. r²SCAN at 500 eV (PAW, Γ point, dipole correction) then relaxed it for up to 12 steps, towards 0.12 eV/Å. Atoms tagged 0 stayed where the potentials put them, and those tagged 2 moved as one body. The undoped stacks' and crystalline oxides' values were calculated beforehand in the DFT code, with the same PAW files. A threshold shift is the vacuum step of a blank, which is the same stack with a layer of HfO₂, less this stack's.", "check_against_measurements": "This method missed its check: for six elements, differences between mean shifts were 0.32 V off, where 0.25 was allowed and predicting no change gives 0.44. That supports a large change's direction, and not its size. The other quantities are unchecked. No measured shift was compared for Mo. No measured shift was compared for Pb.", "limits": "There is no silicon channel, gate metal or fixed charge, and the layer was put at the interface by hand. The potentials have no explicit long-range electrostatics. PET-MAD's energies favour large dipoles more than r²SCAN's do, so it probably exaggerates differences between layers. The slab's free faces can set its gap. The melt's height is fixed by an assumed volume for each oxide, which the added thickness mostly repeats.", "note": "This is one small glass. Its step scatters from glass to glass by 0.6 to 1.2 V, depending on the layer, so only the mean of many is a prediction. A state's shares are as the DFT code divides it among the atoms, and another division would give other shares.", "zero_of_the_shifts": "The blank only adds HfO₂ to HfO₂, which should shift nothing, yet its vacuum step lies 0.26 ± 0.05 V from that of the stack with no layer, for an unknown cause. So the zero of these shifts is unsure by about that much, and those from the blank were mostly more negative than the measured ones.", "threshold_shift_of_all_cells_V": {"mean": -0.467, "standard_error": 0.072, "cells": 124, "mean_from_the_stack_with_no_layer": -0.209}, "r2SCAN": {"vacuum_step_hafnia_less_silica_eV": -1.465, "slab_gap_eV": 3.026, "highest_filled_state_shares": {"O": 0.96, "Si": 0.0, "Hf": 0.04, "Pb": 0.0, "Mo": 0.0}, "lowest_empty_state_shares": {"O": 0.36, "Si": 0.0, "Hf": 0.06, "Pb": 0.03, "Mo": 0.55}, "threshold_shift_V": -0.153, "largest_force_left_eV_per_angstrom": 0.115, "dopants": {"Mo": {"effective_coordination_number": 3.95, "oxygen_bond_angstrom": 1.779, "share_of_its_oxygens_on_Si": 0.27, "share_of_its_oxygens_on_Hf": 0.46}, "Pb": {"effective_coordination_number": 2.75, "oxygen_bond_angstrom": 2.286, "share_of_its_oxygens_on_Si": 0.33, "share_of_its_oxygens_on_Hf": 0.5}}, "Si_O_Si_bridges": 44, "oxygens_on_one_Si": 8, "O_O_bonds": 0}, "structure_from_the_learned_potentials": {"cell_angstrom": [10.5, 10.5, 31.0], "elements": "O O O O Si O Si O O O O O Si O O Si Si Si O Si Si O O O Si O Si O O Si O O O Si O O O O O Si Si O O Si O O O O O Si Si O O O O O O Si Si O Si O O O Si Si O O Si O O Si O O Hf Hf O O O O O O O O O Hf Hf O Hf O Hf Hf Hf Hf O O Hf O Hf O O O O O O O O Hf Hf O Hf Hf Hf O O O Hf O O O O O O Hf O Hf O O O O O O Hf Hf O O O Hf O O O O Hf Hf O O O O O O O Pb O Mo O O O Mo O Mo Mo O Mo O O O O Mo O Pb O O", "tags": "1011000011011110101110010000111011011111000100010111010000001110010100101121121211222112121112222122121112122222112222212112111112122121111222121111111111111111111111111111", "positions_angstrom": [[2.502, 7.423, 10.568], [8.443, 6.073, 8.007], [4.782, 1.366, 10.252], [3.822, 9.548, 10.314], [9.724, 2.888, 8.488], [2.887, 0.908, 8.193], [4.263, 3.494, 7.161], [10.034, 6.24, 5.997], [0.73, 9.584, 10.2], [10.186, 6.853, 16.95], [4.219, 4.968, 6.494], [9.316, 6.254, 10.679], [3.408, 1.796, 9.469], [5.195, 7.327, 10.623], [1.616, 3.452, 13.949], [7.697, 0.242, 6.018], [6.35, 2.892, 13.009], [8.454, 5.959, 6.374], [5.681, 9.724, 12.032], [5.318, 8.12, 12.085], [4.12, 4.495, 12.055], [3.634, 6.554, 8.356], [2.22, 6.694, 6.191], [3.34, 5.366, 13.19], [1.938, 1.7, 7.106], [7.77, 4.581, 5.784], [6.352, 8.117, 6.278], [4.83, 7.526, 6.133], [7.625, 4.346, 9.986], [5.222, 10.346, 10.592], [7.227, 2.295, 11.776], [3.028, 2.708, 6.405], [8.897, 8.793, 9.2], [8.786, 5.368, 9.409], [8.655, 2.882, 7.301], [9.06, 2.137, 9.801], [3.884, 5.14, 10.609], [5.679, 4.295, 12.503], [3.476, 3.016, 12.234], [8.302, 3.114, 10.873], [7.491, 9.409, 8.661], [9.236, 10.458, 5.575], [0.541, 7.594, 8.092], [1.177, 0.368, 11.161], [6.641, 9.567, 5.546], [3.904, 3.24, 8.753], [10.012, 4.357, 9.123], [6.542, 10.002, 9.777], [6.643, 8.289, 7.861], [3.82, 6.633, 9.971], [9.776, 5.469, 12.049], [9.155, 6.227, 13.346], [7.672, 0.173, 7.652], [0.861, 5.454, 12.34], [0.144, 10.117, 7.859], [0.609, 8.67, 5.691], [5.844, 3.1, 6.99], [0.024, 8.908, 8.94], [0.727, 7.261, 6.492], [7.322, 1.73, 5.466], [1.804, 5.032, 13.587], [5.274, 1.897, 13.709], [2.039, 9.888, 12.168], [1.306, 0.767, 5.934], [0.179, 10.134, 6.229], [2.905, 8.748, 11.442], [0.671, 2.4, 7.907], [9.268, 3.914, 11.947], [3.73, 6.478, 6.758], [7.495, 7.1, 5.732], [2.121, 1.519, 10.46], [7.357, 3.101, 6.372], [4.864, 5.312, 21.824], [3.443, 0.163, 18.182], [7.423, 7.138, 25.106], [0.936, 3.619, 21.426], [9.291, 4.462, 16.139], [8.571, 1.888, 25.534], [4.997, 8.872, 21.861], [8.897, 3.64, 23.721], [10.162, 2.037, 21.886], [6.292, 6.541, 19.906], [3.32, 5.385, 25.531], [0.923, 3.636, 23.528], [0.884, 8.888, 25.486], [0.893, 0.334, 21.344], [2.615, 8.99, 18.878], [8.572, 8.886, 25.534], [6.434, 10.459, 21.419], [6.171, 3.64, 23.521], [0.674, 7.181, 21.28], [9.714, 5.061, 18.185], [8.736, 2.386, 19.938], [7.423, 3.638, 25.107], [3.326, 8.892, 25.53], [6.13, 8.89, 25.475], [4.762, 8.89, 24.001], [7.475, 4.193, 20.517], [10.014, 8.889, 24.012], [3.326, 1.889, 25.53], [7.669, 9.05, 20.805], [3.642, 3.638, 23.713], [1.52, 5.918, 14.921], [4.488, 8.245, 19.071], [10.342, 3.768, 19.728], [3.647, 7.139, 23.721], [2.502, 7.424, 20.526], [4.762, 1.89, 24.0], [7.426, 0.137, 25.107], [0.882, 1.89, 25.489], [10.014, 1.889, 24.013], [2.176, 3.637, 25.111], [3.76, 1.431, 19.893], [9.844, 6.659, 19.783], [8.895, 7.142, 23.716], [6.126, 5.389, 25.478], [2.176, 7.138, 25.111], [6.173, 7.137, 23.519], [0.925, 7.141, 23.527], [7.395, 1.76, 21.33], [3.646, 0.141, 23.714], [2.173, 2.056, 21.133], [3.741, 3.232, 15.514], [2.18, 0.138, 25.112], [0.528, 8.58, 14.933], [4.616, 7.209, 20.871], [5.503, 0.352, 19.72], [0.044, 1.077, 12.012], [2.427, 4.703, 20.381], [0.878, 5.393, 25.479], [2.334, 8.011, 17.047], [8.568, 5.391, 25.53], [4.76, 5.388, 24.003], [6.484, 4.699, 18.752], [6.13, 1.891, 25.474], [4.336, 5.325, 18.27], [0.052, 5.403, 21.958], [5.907, 3.483, 21.48], [2.82, 2.716, 18.443], [8.899, 0.138, 23.721], [0.924, 0.137, 23.531], [6.174, 0.138, 23.521], [8.037, 7.53, 19.57], [10.01, 5.392, 24.006], [8.269, 3.541, 18.321], [8.37, 8.82, 18.088], [7.915, 6.028, 18.08], [8.097, 8.583, 15.131], [7.187, 6.032, 15.064], [5.096, 3.234, 19.634], [2.614, 10.215, 20.558], [0.047, 1.553, 14.093], [1.414, 5.091, 17.801], [7.591, 4.478, 15.592], [10.292, 0.906, 19.729], [10.15, 0.199, 16.784], [7.444, 3.276, 14.194], [3.42, 2.384, 14.084], [10.496, 8.97, 21.825], [2.838, 4.461, 18.657], [9.58, 10.21, 18.299], [6.301, 4.091, 16.74], [8.122, 7.809, 13.628], [4.824, 1.747, 21.845], [8.751, 8.948, 12.561], [6.394, 7.407, 13.022], [0.509, 9.151, 18.988], [1.045, 7.354, 15.975], [8.16, 0.874, 18.643], [5.58, 9.874, 17.746], [2.453, 0.993, 14.427], [3.806, 8.12, 12.66]]}, "structure_after_r2SCAN": {"cell_angstrom": [10.5, 10.5, 31.0], "elements": "O O O O Si O Si O O O O O Si O O Si Si Si O Si Si O O O Si O Si O O Si O O O Si O O O O O Si Si O O Si O O O O O Si Si O O O O O O Si Si O Si O O O Si Si O O Si O O Si O O Hf Hf O O O O O O O O O Hf Hf O Hf O Hf Hf Hf Hf O O Hf O Hf O O O O O O O O Hf Hf O Hf Hf Hf O O O Hf O O O O O O Hf O Hf O O O O O O Hf Hf O O O Hf O O O O Hf Hf O O O O O O O Pb O Mo O O O Mo O Mo Mo O Mo O O O O Mo O Pb O O", "tags": "1011000011011110101110010000111011011111000100010111010000001110010100101121121211222112121112222122121112122222112222212112111112122121111222121111111111111111111111111111", "positions_angstrom": [[2.518, 7.43, 10.579], [8.443, 6.073, 8.007], [4.786, 1.371, 10.255], [3.829, 9.563, 10.345], [9.724, 2.888, 8.488], [2.887, 0.908, 8.193], [4.263, 3.494, 7.161], [10.034, 6.24, 5.997], [0.718, 9.588, 10.2], [10.076, 6.661, 17.044], [4.219, 4.968, 6.494], [9.327, 6.243, 10.697], [3.407, 1.795, 9.473], [5.206, 7.338, 10.617], [1.626, 3.406, 13.953], [7.697, 0.242, 6.018], [6.332, 2.878, 12.984], [8.454, 5.959, 6.374], [5.718, 9.724, 12.032], [5.349, 8.121, 12.082], [4.106, 4.503, 12.059], [3.634, 6.554, 8.356], [2.22, 6.694, 6.191], [3.332, 5.352, 13.218], [1.938, 1.7, 7.106], [7.77, 4.581, 5.784], [6.352, 8.117, 6.278], [4.83, 7.526, 6.133], [7.633, 4.349, 9.988], [5.232, 10.356, 10.604], [7.235, 2.294, 11.769], [3.028, 2.708, 6.405], [8.895, 8.791, 9.199], [8.793, 5.373, 9.413], [8.655, 2.882, 7.301], [9.072, 2.138, 9.804], [3.892, 5.156, 10.616], [5.665, 4.285, 12.501], [3.433, 3.041, 12.193], [8.311, 3.115, 10.873], [7.491, 9.409, 8.661], [9.236, 10.458, 5.575], [0.541, 7.594, 8.092], [1.178, 0.353, 11.17], [6.641, 9.567, 5.546], [3.904, 3.24, 8.753], [10.012, 4.357, 9.123], [6.532, 10.005, 9.764], [6.643, 8.289, 7.861], [3.828, 6.64, 9.97], [9.773, 5.455, 12.071], [9.136, 6.183, 13.376], [7.672, 0.173, 7.652], [0.857, 5.441, 12.384], [0.144, 10.117, 7.859], [0.609, 8.67, 5.691], [5.844, 3.1, 6.99], [0.024, 8.908, 8.94], [0.727, 7.261, 6.492], [7.322, 1.73, 5.466], [1.801, 4.994, 13.62], [5.225, 1.848, 13.566], [2.023, 9.857, 12.178], [1.306, 0.767, 5.934], [0.179, 10.134, 6.229], [2.924, 8.744, 11.462], [0.671, 2.4, 7.907], [9.268, 3.905, 11.955], [3.73, 6.478, 6.758], [7.495, 7.1, 5.732], [2.127, 1.498, 10.468], [7.357, 3.101, 6.372], [4.732, 5.144, 21.978], [3.282, -0.044, 18.34], [7.3, 6.972, 25.256], [0.797, 3.451, 21.565], [9.18, 4.302, 16.264], [8.448, 1.723, 25.684], [4.868, 8.706, 22.007], [8.774, 3.474, 23.871], [10.029, 1.877, 22.032], [6.149, 6.379, 20.037], [3.197, 5.219, 25.681], [0.8, 3.47, 23.678], [0.761, 8.722, 25.636], [0.742, 0.166, 21.485], [2.458, 8.798, 19.043], [8.449, 8.721, 25.684], [6.283, 10.294, 21.562], [6.048, 3.475, 23.671], [0.531, 7.015, 21.444], [9.583, 4.893, 18.318], [8.592, 2.223, 20.065], [7.3, 3.473, 25.257], [3.203, 8.726, 25.68], [6.007, 8.724, 25.625], [4.639, 8.725, 24.15], [7.324, 4.039, 20.645], [9.891, 8.723, 24.162], [3.202, 1.723, 25.68], [7.525, 8.904, 20.917], [3.519, 3.473, 23.863], [1.5, 5.813, 14.995], [4.32, 8.046, 19.242], [10.201, 3.604, 19.872], [3.524, 6.973, 23.871], [2.354, 7.249, 20.718], [4.639, 1.725, 24.15], [7.303, -0.029, 25.257], [0.758, 1.724, 25.638], [9.891, 1.724, 24.163], [2.053, 3.471, 25.261], [3.604, 1.243, 20.029], [9.72, 6.496, 19.923], [8.772, 6.976, 23.866], [6.002, 5.224, 25.628], [2.053, 6.973, 25.261], [6.05, 6.971, 23.669], [0.802, 6.976, 23.677], [7.251, 1.597, 21.458], [3.522, -0.025, 23.864], [2.023, 1.88, 21.267], [3.8, 3.146, 15.465], [2.057, -0.028, 25.262], [0.431, 8.434, 15.069], [4.482, 7.028, 21.038], [5.354, 0.186, 19.866], [0.059, 1.073, 12.035], [2.3, 4.519, 20.501], [0.755, 5.227, 25.629], [2.206, 7.83, 17.198], [8.445, 5.225, 25.68], [4.636, 5.222, 24.152], [6.339, 4.546, 18.866], [6.007, 1.726, 25.624], [4.194, 5.167, 18.369], [-0.08, 5.232, 22.106], [5.778, 3.312, 21.616], [2.71, 2.522, 18.552], [8.775, -0.027, 23.871], [0.801, -0.028, 23.681], [6.05, -0.028, 23.671], [7.906, 7.358, 19.709], [9.887, 5.226, 24.156], [8.128, 3.387, 18.455], [8.25, 8.648, 18.229], [7.794, 5.874, 18.219], [8.08, 8.508, 15.22], [7.155, 5.961, 15.118], [4.947, 3.103, 19.771], [2.467, 10.04, 20.715], [0.094, 1.456, 14.131], [1.29, 4.887, 17.925], [7.502, 4.394, 15.661], [10.146, 0.739, 19.87], [10.034, 0.04, 16.921], [7.359, 3.22, 14.234], [3.406, 2.345, 14.03], [10.352, 8.801, 21.977], [2.722, 4.269, 18.784], [9.443, 10.05, 18.426], [6.219, 4.012, 16.814], [8.121, 7.767, 13.702], [4.687, 1.574, 21.985], [8.785, 8.918, 12.67], [6.415, 7.392, 13.02], [0.37, 8.996, 19.138], [0.944, 7.19, 16.091], [8.04, 0.728, 18.754], [5.427, 9.618, 17.92], [2.463, 0.936, 14.388], [3.842, 8.131, 12.671]]}, "run_times": ["melt and quench of 2 cells with the learned potential PET-MAD, 64 runs (172 atoms): 2,298 to 9,386 s each on 4 vCPUs (AMD EPYC, Intel Xeon).", "r²SCAN relaxation, 128 runs (172 atoms): 112 to 1,208 s each on 16 vCPUs (AMD EPYC, Intel Xeon).", "HSE06 single point, 4 runs (172 atoms): 526 to 946 s each on 16 vCPUs (AMD EPYC, Intel Xeon)."]}